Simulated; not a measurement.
{"formula": "RbSbB2O6", "space_group": "Cc", "property": "piezoelectric response", "method": {"name": "r²SCAN, from the Berry phases and stresses of strained cells, the Born charges and the vibrations at Γ, at 0 K", "program": "dft", "known_error": "In our tests of r²SCAN on three crystals like wurtzite, d₃₃ was 2 to 20% from the measured one, and a soft crystal's coefficients, or those whose electrons' and atoms' parts largely cancel, can be much further off."}, "notes": ["The coefficients are the independent ones of one domain, in Voigt's notation, with x along a and y in the plane of a and b. e is for a held strain, and d for a free crystal. Both change sign in the inverted crystal.", "The values leave out spin–orbit coupling.", "The remaining notes are on the crystal's structure and ground state.", "The gap in r²SCAN is typically 20 to 30% too narrow, by our tests."], "caution": "The crystal's structure or ground state is in some doubt; see the notes after the results.", "values": {"largest_longitudinal_e_C_per_m2": 0.27, "largest_longitudinal_d_pC_per_N": 2.0, "largest_shear_d_pC_per_N": 3.8, "size_of_hydrostatic_d_pC_per_N": 0.6, "largest_longitudinal_g_mV_m_per_N": 32.9, "largest_thickness_coupling_k2_percent": 0.6, "largest_shear_thickness_coupling_k2_percent": 1.3, "largest_clamped_film_e31f_C_per_m2": 0.36, "largest_harvesting_figure_GPa": 2.0, "e_C_per_m2": {"e11": -0.01, "e12": -0.2, "e13": -0.03, "e15": -0.04, "e24": -0.15, "e26": -0.15, "e31": 0.11, "e32": -0.25, "e33": 0.18, "e35": 0.09}, "d_pC_per_N": {"d11": 1.6, "d12": -1.2, "d13": -1.0, "d15": -0.7, "d24": -1.0, "d26": -3.0, "d31": -0.4, "d32": -1.8, "d33": 2.0, "d35": 1.5}, "elastic_constants_GPa": {"C11": 84.4, "C12": 35.0, "C13": 80.0, "C22": 179, "C23": 24.7, "C33": 122, "C44": 61.2, "C55": 85.7, "C66": 39.8, "C15": 30.8, "C25": 22.0, "C35": 5.2, "C46": 30.9}}, "structure": {"cell": {"a": 11.761, "b": 7.181, "c": 7.447, "beta": 125.39}, "sites": [["Rb", "4a", 0, 0.0218, 0], ["Sb", "4a", 0.0923, 0.4862, 0.8337], ["B", "4a", 0.2928, 0.1333, 0.0046], ["B", "4a", 0.3253, 0.2067, 0.5923], ["O", "4a", 0.0939, 0.4187, 0.089], ["O", "4a", 0.1935, 0.2568, 0.8624], ["O", "4a", 0.2463, 0.0513, 0.4768], ["O", "4a", 0.2699, 0.3804, 0.5375], ["O", "4a", 0.4272, 0.1828, 0.154], ["O", "4a", 0.4633, 0.1971, 0.764]], "relaxed_in": "r²SCAN", "starting_structure": "a measured one from the Crystallography Open Database"}, "ground_state": {"method": "r²SCAN", "program": "dft", "energy_above_hull_meV_per_atom": 0, "magnetic_order": "none"}, "notes_on_the_results": {"notes": ["The longitudinal e is largest in size along (x, y, z) = (0.41, 0.84, 0.35), at −0.27 C/m². Of that, +0.17 comes from the electrons with the atoms held, and −0.44 from the atoms' shifts, to which the vibration at 1217 cm⁻¹ (58% B and 42% O, by kinetic energy) gives −0.24.", "A plate's most nearly longitudinal thickness vibration has a coupling k² of up to 0.6%, with the plate's normal along (x, y, z) = (0.46, 0.85, 0.25). Along it, the static permittivity with the cell held is 6.7, and the stiffness against stretching is 185 GPa. A shear thickness vibration's k² is up to 1.3%, with the normal along (x, y, z) = (0.15, 0.48, 0.86). Its motion is along (x, y, z) = (−0.24, 0.81, −0.53), with an e of 0.22 C/m² in size and a stiffness at zero field of 62.3 GPa. The static permittivity along that normal is 6.8.", "In a film that its substrate holds in the plane, the transverse coefficient e₃₁,f, which is the charge on its faces for a stretch in the plane, is up to 0.36 C/m² in size, with the film's normal along (x, y, z) = (0.50, 0.00, 0.87). With that normal, e₃₁,f is −0.36 C/m² for a stretch along (x, y, z) = (0.00, 1.00, 0.00), against −0.02 for one across that. Of the −0.36, +0.19 comes from the electrons with the atoms held, and −0.55 from the atoms' shifts. The harvesting figure e₃₁,f²/ε is up to 2.0 GPa, with the normal along (x, y, z) = (0.47, 0.00, 0.88), where the film's relative permittivity is 7.1.", "In size, the largest longitudinal d is 2.0 pC/N, along (x, y, z) = (0.07, 0.00, 1.00). The largest voltage coefficient g of a plate with electrodes on its faces, which is d over the free crystal's permittivity, both along its normal, is 32.9 mV m/N, along (x, y, z) = (0.04, 0.00, 1.00). The largest shear coefficient of any cut is 3.8 pC/N in size, with the field along c, which is (x, y, z) = (−0.58, 0.00, 0.82), and the shear in a plane that contains the field. The hydrostatic coefficient, which is the polarisation that an equal pressure on all sides gives, is 0.6 pC/N in size.", "The remaining notes are on the crystal's structure and ground state.", "Learned potentials relaxed some other structures of this formula and put them higher, and DFT didn't calculate them, so one may still be lower."]}, "run_times": {"this_property": ["r²SCAN DFPT Γ-point phonons, permittivity and Born charges with their ground state (20 atoms, 45 k-points, further k-points of its own for the field's response): 55 s on 16 vCPUs (AMD EPYC).", "r²SCAN single point with Berry-phase polarisation, 5 runs (20 atoms, 4×4×4 k-mesh): 15 to 26 s each on 4 vCPUs (AMD EPYC), summing to 89 s.", "r²SCAN single point with Berry-phase polarisation, 4 runs (20 atoms, 4×4×4 k-mesh): 7 to 12 s each on 16 vCPUs, summing to 39 s.", "Together these used 31 vCPU-minutes."]}}